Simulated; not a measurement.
{"formula": "Mg2BrCl3", "space_group": "R-3m", "property": "point defect", "of": {"defect": "interstitial Mg"}, "method": {"name": "r²SCAN+rVV10 supercell at one k-point, searched from several starting structures in PBEsol, corrected for its size, and set against HSE06's band edges", "program": "VASP 6.6.1, with our DFT code for the band edges and the permittivity, and pydefect 0.10.1 for the correction"}, "notes": ["Charges from +2 to 0 were calculated, in a supercell of 48 atoms whose images lie 10.4 Å apart. There, at one mean-value k-point, away from Γ, VASP relaxed seven defect structures with PBEsol, and then, with r²SCAN+rVV10, the best at each charge that the defect held. A relaxation stops, often at its first step in the second functional, once it is predicted to gain under 4 meV more in the first or 8 meV in the second, and that gain is counted. One that runs out of steps may have up to 50 meV left. The size correction (after Kumagai and Oba) uses a static permittivity of 3.5 to 6.3 by axis.", "The remaining notes are on the crystal's structure and ground state.", "The gap of a halide in r²SCAN+rVV10 is typically 25 to 35% too narrow, by our tests."], "caution": "Some of these results are doubtful; see the notes after them.", "values": {"host_band_gap_eV": 6.52, "stable_charges": [2, 1, 0], "further_charges_may_be_stable": true, "transition_levels": [{"charges": "+2/+1", "above_valence_band_eV": 5.03, "below_conduction_band_eV": 1.49}, {"charges": "+1/0", "above_valence_band_eV": 5.76, "below_conduction_band_eV": 0.76}], "formation_energy_with_fermi_level_at_valence_band_top_eV": {"+2": -6.75, "+1": -1.72, "0": 4.04}, "formation_energy_with_fermi_level_in_mid_gap_eV": -0.23, "growth_for_these_energies": {"favours_the_defect": "most", "chemical_potentials_from_elements_at_0_K_eV": {"Mg": 0.0}, "in_equilibrium_with": ["elemental Mg"]}, "opposite_growth": {"chemical_potentials_from_elements_at_0_K_eV": {"Mg": -2.97}, "in_equilibrium_with": ["Br₂ gas at 1000 K and 1 bar", "solid MgBr₂ from the Materials Project"], "adds_to_formation_energy_eV": 2.97}, "unpaired_electrons": {"+2": 0, "+1": 1, "0": 0}, "capture_of_a_carrier": {"charge_before": 1, "captures": "hole", "zero_phonon_line_eV": 5.03, "relaxation_energy_eV": 1.0, "mean_phonon_energy_meV": 29, "huang_rhys_factor": 35.0, "classical_barrier_to_nonradiative_capture_eV": 4.05, "emission_peak_if_radiative_eV": 4.03, "emission_width_at_300_K_eV": 0.56}}, "structure": {"cell": {"a": 7.346, "c": 18.01}, "sites": [["Mg", "3a", 0, 0, 0], ["Mg", "9e", 0.5, 0, 0], ["Br", "6c", 0, 0, 0.2459], ["Cl", "18h", 0.1657, 0.8343, 0.5921]], "relaxed_in": "r²SCAN+rVV10", "starting_structure": "a calculated one from the Alexandria database"}, "ground_state": {"method": "r²SCAN+rVV10", "program": "our DFT code", "energy_above_hull_meV_per_atom": 5, "magnetic_order": "none"}, "notes_on_the_results": {"notes": ["Aligned by the mean electrostatic potential, HSE06's valence-band top lies 0.54 eV below r²SCAN+rVV10's, and its conduction-band bottom 0.04 eV above r²SCAN+rVV10's, whose gap is 5.94 eV with the supercell's settings. Unless it is said below, a deep level stays put while those edges move, so its depth changes by that edge's shift.", "At a charge of +2, it has 6 Cl at 2.52 Å. At a charge of +1, with one unpaired electron and 52% of the atoms' spin on one Mg, it has 6 Cl at 2.70 Å. At a charge of 0, it has 6 Cl at 2.83 Å.", "These energies put the crystal 5 meV per atom above its competing phases of other formulas, which is within the functional's error, so it is taken as level with them, which narrows the chemical potentials' range or fixes them.", "At a charge of +1 the defect can capture a hole from the valence-band top, which frees 5.03 eV. The atoms then move, by 3.4 amu^½ Å in mass-weighted distance, and give 1.00 eV to phonons, so the emission peaks at 4.03 eV. Of that relaxation, 0.38 eV is the correction for the cell's size, mostly for the ions' polarisation beyond it. The motion and its forces are only those within the cell. By the forces that set off that motion, the phonons' mean energy is 29 meV, and so the Huang–Rhys factor is 35. That makes the band 0.40 eV wide at half its height in the cold, and 0.56 eV at 300 K. The two states' parabolas cross 4.1 eV up, which is the classical barrier to capture without light. Any error in HSE06's gap passes into these energies. Stiff modes rule the phonons' mean energy, so the Huang–Rhys factor is a lower bound. The hole is taken from its band's edge, though by this method it first traps itself in this crystal, by 0.65 eV, which would lower the zero-phonon line by as much. In our tests in GaN, this method's emission peaks were 0.15 to 0.9 eV too low.", "No run was made at a negative charge, since the search stops where PBEsol shows no level of the defect's own for more electrons, so such a state isn't ruled out.", "Br₂ and Cl₂ are taken as no richer than at 1000 K and 1 bar, and all else is at 0 K. With the Fermi level less than 3.37 eV above the valence-band top its energy is below zero, so it would form until it had pushed the Fermi level back.", "The size correction reaches 1.5 eV, so the energy at a charge of +2 is less sure. Only its likeliest places were calculated, so a lower one may have been missed. Only the nearest neighbours are listed, so longer bonds may be left out. HSE06 often makes so wide a gap too narrow, by a few tenths of an eV or, in the widest, by over 2 eV, so levels may lie further from one edge or both than is given, and one just inside the true gap may be missed. The edges' error also passes into the formation energies of charged states, and of those with a shallow or localised carrier."], "on_the_method": {"known_error": "This sort of defect wasn't checked systematically, but donors' levels deeper than 0.1 eV were 0.4 eV from measured ones on average, and anion vacancies' 0.6 eV; formation energies were 0.5 eV off for Schottky and Frenkel pairs, nearly all in halides, and a like calculation of neutral oxygen vacancies was 0.8 eV off."}}, "run_times": {"this_property": ["Our DFT code, r²SCAN single point, 2 runs (12 atoms): 6 s (3×3×3 k-mesh) and 7 s (5×5×5 k-mesh) on 4 vCPUs.", "Our DFT code, r²SCAN single point with band energies, 3 runs (12 atoms): from 6 s (3×3×3 k-mesh, bands at 3 k-points) to 8 s (4×4×4 k-mesh, bands at 4 k-points) on 4 vCPUs, summing to 22 s.", "Our DFT code, HSE06 single point (12 atoms, 25 k-points): 17 s on 16 vCPUs (Intel Xeon).", "Our DFT code, r²SCAN DFPT Γ-point phonons, permittivity and Born charges with their ground state (12 atoms, 3×3×3 k-mesh, further k-points of its own for the field's response): 21 s on 16 vCPUs (Intel Xeon).", "pydefect, finite-size charge corrections, 9 runs: 2 to 3 s each on 4 vCPUs, summing to 21 s.", "Its runs, timed or not, include those on the perfect crystal, and any on an element, but not those behind its hull of competing phases."]}}